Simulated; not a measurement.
{"material": "amorphous SiO₂/largely crystalline HfO₂ with an oxide layer of 75% Mo and 25% Pa", "family": "dipole layers between amorphous silica and largely crystalline hafnia", "design": {"dopant": "Pa", "codopant": "Mo", "share": 75}, "added_cations_1e14_per_cm2": {"Mo": 5.44, "Pa": 1.81}, "method": "Learned potentials made this structure. NEP89 quenched the two films, and PET-MAD relaxed them, and then, with every mass set to 25 u, melted the middle of the stack at 5000 K, held it at 3200 K for 4.5 ps, cooled it to 1400 K in 9 ps and then to 100 K, and relaxed it. r²SCAN at 500 eV (PAW, Γ point, dipole correction) then relaxed it for up to 12 steps, towards 0.12 eV/Å. Atoms tagged 0 stayed where the potentials put them, and those tagged 2 moved as one body. The undoped stacks' and crystalline oxides' values were calculated beforehand in the DFT code, with the same PAW files. A threshold shift is the vacuum step of a blank, which is the same stack with a layer of HfO₂, less this stack's.", "check_against_measurements": "This method missed its check: for six elements, differences between mean shifts were 0.32 V off, where 0.25 was allowed and predicting no change gives 0.44. That supports a large change's direction, and not its size. The other quantities are unchecked. No measured shift was compared for Mo. No measured shift was compared for Pa.", "limits": "There is no silicon channel, gate metal or fixed charge, and the layer was put at the interface by hand. The potentials have no explicit long-range electrostatics. PET-MAD's energies favour large dipoles more than r²SCAN's do, so it probably exaggerates differences between layers. The slab's free faces can set its gap. The melt's height is fixed by an assumed volume for each oxide, which the added thickness mostly repeats.", "note": "This is one small glass. Its step scatters from glass to glass by 0.6 to 1.2 V, depending on the layer, so only the mean of many is a prediction. A state's shares are as the DFT code divides it among the atoms, and another division would give other shares.", "zero_of_the_shifts": "The blank only adds HfO₂ to HfO₂, which should shift nothing, yet its vacuum step lies 0.26 ± 0.05 V from that of the stack with no layer, for an unknown cause. So the zero of these shifts is unsure by about that much, and those from the blank were mostly more negative than the measured ones. This layer's mean shift is negative from the blank and positive from the stack with no layer, so the calculation doesn't show which way it moves a threshold.", "threshold_shift_of_all_cells_V": {"mean": -0.238, "standard_error": 0.08, "cells": 124, "mean_from_the_stack_with_no_layer": 0.026}, "r2SCAN": {"vacuum_step_hafnia_less_silica_eV": -1.461, "slab_gap_eV": 2.61, "highest_filled_state_shares": {"O": 0.95, "Si": 0.0, "Hf": 0.04, "Mo": 0.0, "Pa": 0.0}, "lowest_empty_state_shares": {"O": 0.37, "Si": 0.01, "Hf": 0.02, "Mo": 0.6, "Pa": 0.01}, "threshold_shift_V": 0.727, "largest_force_left_eV_per_angstrom": 0.076, "dopants": {"Mo": {"effective_coordination_number": 3.87, "oxygen_bond_angstrom": 1.782, "share_of_its_oxygens_on_Si": 0.28, "share_of_its_oxygens_on_Hf": 0.4}, "Pa": {"effective_coordination_number": 4.72, "oxygen_bond_angstrom": 2.152, "share_of_its_oxygens_on_Si": 0.11, "share_of_its_oxygens_on_Hf": 0.78}}, "Si_O_Si_bridges": 40, "oxygens_on_one_Si": 17, "O_O_bonds": 0}, "structure_from_the_learned_potentials": {"cell_angstrom": [10.5, 10.5, 31.0], "elements": "O O Si O O O O O O O Si O O O Si Si O O Si Si O O Si Si O O Si O Si Si O Si Si Si Si Si O Si Si O Si O Si O O O O O Si O O O O O O Si O O O O O O O Si O O Si O O O O O O Hf Hf Hf O O O Hf O O O O O Hf O O O Hf Hf Hf O O O Hf O O O O O Hf O O O O O O O Hf O O O O Hf O Hf O O Hf Hf O O O Hf O O O O O Hf O Hf Hf Hf Hf O Hf O O O Hf O Hf O O O O Mo O Mo O O Pa O O O O O O O Mo O O Mo O O O Mo O Pa Mo O O O", "tags": "1010001011010010111101101000001110001111111110101111000010000010000101112211222121112211111212222121121221212212111112122111222222211112111222211111111111111111111111111111111", "positions_angstrom": [[8.734, 9.089, 10.228], [10.096, 2.97, 6.351], [2.411, 8.95, 13.8], [10.276, 7.886, 8.474], [8.275, 9.634, 7.831], [0.673, 5.413, 7.593], [7.926, 3.586, 10.654], [6.567, 9.819, 5.686], [1.092, 6.34, 10.036], [0.881, 8.452, 13.616], [7.968, 6.648, 6.7], [8.15, 8.051, 12.691], [10.433, 0.871, 7.896], [6.603, 4.826, 8.692], [7.005, 7.047, 12.241], [10.237, 1.318, 6.341], [4.017, 4.204, 13.294], [9.784, 4.002, 13.59], [9.326, 3.196, 14.92], [2.136, 5.496, 10.915], [8.426, 7.992, 5.844], [3.747, 2.379, 11.414], [4.809, 3.361, 12.136], [3.906, 7.888, 8.25], [3.385, 6.407, 11.35], [9.047, 0.356, 5.717], [1.273, 0.52, 8.727], [5.052, 3.951, 6.87], [8.095, 9.594, 6.218], [8.754, 8.41, 8.783], [5.478, 4.352, 11.067], [4.068, 7.874, 11.364], [3.136, 2.722, 9.946], [2.573, 0.771, 6.187], [4.541, 2.48, 7.321], [5.128, 10.182, 6.351], [3.247, 8.815, 12.4], [0.584, 3.66, 12.666], [9.678, 10.365, 10.676], [6.95, 1.463, 16.621], [6.859, 4.739, 10.295], [5.576, 7.739, 11.945], [3.534, 3.993, 20.607], [2.653, 4.261, 9.994], [4.061, 2.404, 20.197], [2.347, 10.496, 7.622], [5.966, 2.514, 12.888], [4.578, 6.407, 8.101], [9.305, 2.885, 10.178], [0.002, 3.084, 11.264], [7.376, 6.136, 10.945], [9.064, 1.284, 10.137], [7.896, 7.128, 8.269], [5.435, 1.147, 7.033], [3.135, 2.264, 6.525], [9.962, 4.317, 7.313], [9.693, 10.333, 12.269], [4.354, 2.448, 8.928], [2.32, 7.533, 8.011], [6.473, 6.124, 6.343], [8.878, 5.3, 6.59], [1.109, 0.936, 5.506], [4.084, 8.408, 9.807], [0.96, 6.769, 8.487], [9.624, 3.639, 8.76], [4.681, 8.892, 7.236], [5.628, 5.337, 7.494], [1.91, 1.809, 9.47], [3.78, 10.468, 5.427], [3.052, 8.059, 15.019], [1.519, 1.797, 19.422], [0.665, 10.145, 9.963], [5.726, 5.586, 23.562], [6.98, 2.084, 25.144], [8.603, 4.024, 20.157], [5.804, 1.941, 21.476], [8.449, 5.588, 23.749], [5.726, 2.085, 23.562], [5.688, 0.336, 25.518], [3.273, 7.429, 19.918], [5.687, 7.341, 25.518], [1.848, 0.238, 21.347], [7.27, 9.02, 20.011], [7.414, 5.728, 19.972], [0.434, 3.837, 25.51], [9.565, 7.337, 24.037], [1.79, 7.358, 21.452], [9.776, 7.422, 21.944], [6.807, 6.541, 16.379], [5.83, 9.108, 21.433], [9.506, 9.053, 13.774], [6.983, 9.083, 25.144], [7.086, 3.685, 21.481], [3.201, 2.088, 23.758], [5.729, 9.082, 23.56], [9.563, 3.837, 24.036], [0.434, 0.336, 25.511], [7.501, 3.652, 18.418], [8.45, 9.086, 23.75], [6.094, 9.306, 17.35], [2.659, 5.4, 20.192], [4.313, 7.34, 24.048], [5.703, 0.377, 14.592], [8.13, 7.335, 25.567], [2.875, 3.837, 25.57], [4.555, 7.206, 21.571], [5.687, 3.839, 25.519], [9.168, 7.051, 14.999], [8.128, 3.837, 25.562], [1.726, 9.086, 25.143], [9.954, 3.818, 21.886], [0.433, 7.337, 25.511], [9.028, 7.4, 18.271], [9.411, 2.112, 20.033], [5.985, 5.546, 21.397], [6.614, 1.479, 19.624], [0.573, 1.998, 21.303], [0.477, 5.581, 23.554], [7.006, 7.337, 21.839], [1.727, 5.584, 25.142], [6.982, 5.587, 25.143], [2.001, 3.551, 21.386], [4.584, 0.346, 21.936], [4.911, 4.625, 19.706], [9.564, 0.338, 24.038], [3.198, 9.089, 23.758], [2.874, 0.337, 25.573], [3.199, 5.588, 23.756], [0.473, 2.085, 23.556], [8.13, 0.335, 25.565], [4.315, 0.338, 24.049], [7.097, 0.346, 21.777], [8.464, 7.385, 20.389], [0.701, 9.06, 21.452], [8.395, 0.287, 20.201], [4.315, 3.839, 24.046], [0.092, 9.055, 16.765], [2.85, 6.718, 16.418], [4.491, 4.016, 21.993], [0.476, 9.082, 23.556], [8.447, 2.086, 23.749], [1.728, 2.086, 25.142], [2.873, 7.337, 25.571], [0.911, 5.434, 21.44], [1.169, 6.746, 17.61], [1.691, 5.209, 15.12], [2.827, 2.613, 15.781], [8.119, 9.497, 15.317], [6.392, 1.92, 14.599], [1.747, 8.824, 19.308], [1.309, 1.145, 15.317], [8.587, 10.424, 18.122], [1.603, 2.797, 13.605], [5.719, 2.844, 18.104], [5.488, 3.102, 15.536], [9.871, 9.074, 19.911], [1.701, 0.559, 16.877], [4.326, 1.403, 17.841], [8.4, 4.299, 15.722], [0.032, 2.601, 15.776], [4.012, 5.096, 15.992], [7.821, 5.981, 15.168], [3.781, 7.172, 18.037], [8.255, 2.041, 14.426], [7.42, 10.19, 16.808], [10.012, 5.575, 20.039], [1.388, 5.008, 12.255], [4.32, 9.262, 19.935], [3.004, 4.077, 14.858], [10.429, 0.213, 14.821], [3.008, 0.487, 19.392], [0.136, 8.132, 18.152], [2.443, 0.043, 14.265], [6.875, 6.0, 13.57], [9.814, 0.286, 21.846]]}, "structure_after_r2SCAN": {"cell_angstrom": [10.5, 10.5, 31.0], "elements": "O O Si O O O O O O O Si O O O Si Si O O Si Si O O Si Si O O Si O Si Si O Si Si Si Si Si O Si Si O Si O Si O O O O O Si O O O O O O Si O O O O O O O Si O O Si O O O O O O Hf Hf Hf O O O Hf O O O O O Hf O O O Hf Hf Hf O O O Hf O O O O O Hf O O O O O O O Hf O O O O Hf O Hf O O Hf Hf O O O Hf O O O O O Hf O Hf Hf Hf Hf O Hf O O O Hf O Hf O O O O Mo O Mo O O Pa O O O O O O O Mo O O Mo O O O Mo O Pa Mo O O O", "tags": "1010001011010010111101101000001110001111111110101111000010000010000101112211222121112211111212222121121221212212111112122111222222211112111222211111111111111111111111111111111", "positions_angstrom": [[8.735, 9.095, 10.22], [10.096, 2.97, 6.351], [2.447, 8.986, 13.765], [10.276, 7.886, 8.474], [8.275, 9.634, 7.831], [0.673, 5.413, 7.593], [7.918, 3.559, 10.648], [6.567, 9.819, 5.686], [1.085, 6.334, 10.036], [0.936, 8.444, 13.578], [7.968, 6.648, 6.7], [8.18, 8.021, 12.608], [10.433, 0.871, 7.896], [6.603, 4.826, 8.692], [7.015, 7.037, 12.186], [10.237, 1.318, 6.341], [4.002, 4.125, 13.248], [9.768, 3.978, 13.58], [9.258, 3.162, 14.885], [2.135, 5.504, 10.921], [8.426, 7.992, 5.844], [3.721, 2.33, 11.382], [4.796, 3.309, 12.082], [3.906, 7.888, 8.25], [3.369, 6.432, 11.367], [9.047, 0.356, 5.717], [1.273, 0.52, 8.727], [5.052, 3.951, 6.87], [8.095, 9.594, 6.218], [8.754, 8.41, 8.783], [5.468, 4.327, 11.044], [4.077, 7.889, 11.35], [3.12, 2.722, 9.926], [2.573, 0.771, 6.187], [4.541, 2.48, 7.321], [5.128, 10.182, 6.351], [3.292, 8.87, 12.374], [0.578, 3.645, 12.661], [9.693, 10.358, 10.66], [6.82, 1.314, 16.492], [6.857, 4.714, 10.285], [5.592, 7.742, 11.904], [3.332, 3.756, 20.436], [2.672, 4.271, 10.007], [3.852, 2.177, 19.988], [2.347, 10.496, 7.622], [5.959, 2.439, 12.798], [4.578, 6.407, 8.101], [9.305, 2.876, 10.17], [-0.002, 3.073, 11.26], [7.379, 6.116, 10.903], [9.076, 1.275, 10.125], [7.896, 7.128, 8.269], [5.435, 1.147, 7.033], [3.135, 2.264, 6.525], [9.962, 4.317, 7.313], [9.724, 10.309, 12.249], [4.354, 2.448, 8.928], [2.32, 7.533, 8.011], [6.473, 6.124, 6.343], [8.878, 5.3, 6.59], [1.109, 0.936, 5.506], [4.086, 8.416, 9.796], [0.96, 6.769, 8.487], [9.624, 3.639, 8.76], [4.681, 8.892, 7.236], [5.628, 5.337, 7.494], [1.882, 1.837, 9.439], [3.78, 10.468, 5.427], [3.108, 8.104, 14.977], [1.337, 1.553, 19.285], [0.682, 10.134, 9.957], [5.526, 5.321, 23.377], [6.781, 1.819, 24.958], [8.41, 3.763, 19.969], [5.596, 1.699, 21.304], [8.25, 5.323, 23.563], [5.527, 1.819, 23.376], [5.489, 0.07, 25.333], [3.085, 7.186, 19.76], [5.488, 7.076, 25.332], [1.65, -0.004, 21.192], [7.086, 8.783, 19.826], [7.246, 5.471, 19.801], [0.234, 3.571, 25.325], [9.366, 7.071, 23.851], [1.572, 7.109, 21.247], [9.576, 7.152, 21.743], [6.853, 6.622, 16.254], [5.641, 8.856, 21.248], [9.54, 8.99, 13.713], [6.783, 8.818, 24.958], [6.895, 3.432, 21.307], [3.002, 1.822, 23.572], [5.53, 8.816, 23.375], [9.364, 3.571, 23.85], [0.235, 0.07, 25.325], [7.284, 3.42, 18.233], [8.251, 8.82, 23.564], [5.94, 9.123, 17.09], [2.456, 5.147, 20.01], [4.114, 7.074, 23.863], [5.741, 0.214, 14.385], [7.931, 7.069, 25.381], [2.676, 3.571, 25.385], [4.353, 6.945, 21.404], [5.488, 3.573, 25.333], [9.237, 6.964, 14.862], [7.929, 3.571, 25.377], [1.526, 8.82, 24.958], [9.752, 3.56, 21.703], [0.234, 7.071, 25.325], [8.933, 7.164, 18.072], [9.221, 1.855, 19.851], [5.802, 5.286, 21.212], [6.427, 1.276, 19.457], [0.378, 1.748, 21.126], [0.277, 5.315, 23.369], [6.813, 7.091, 21.63], [1.528, 5.319, 24.957], [6.783, 5.321, 24.958], [1.806, 3.309, 21.231], [4.373, 0.111, 21.737], [4.723, 4.401, 19.547], [9.364, 0.072, 23.852], [2.999, 8.824, 23.572], [2.675, 0.072, 25.387], [3.0, 5.323, 23.571], [0.274, 1.819, 23.37], [7.93, 0.07, 25.38], [4.115, 0.072, 23.864], [6.887, 0.103, 21.599], [8.277, 7.14, 20.18], [0.504, 8.82, 21.285], [8.187, 0.058, 20.029], [4.116, 3.573, 23.861], [-0.037, 8.931, 16.613], [2.82, 6.656, 16.25], [4.298, 3.744, 21.812], [0.276, 8.816, 23.37], [8.247, 1.82, 23.564], [1.528, 1.82, 24.957], [2.674, 7.071, 25.386], [0.703, 5.18, 21.255], [1.109, 6.627, 17.42], [1.739, 5.177, 15.038], [2.713, 2.598, 15.844], [8.061, 9.367, 15.161], [6.341, 1.792, 14.487], [1.595, 8.651, 19.14], [1.246, 1.12, 15.288], [8.41, 10.2, 17.964], [1.578, 2.754, 13.593], [5.514, 2.624, 17.938], [5.292, 2.896, 15.397], [9.697, 8.833, 19.727], [1.62, 0.441, 16.819], [4.214, 1.099, 17.726], [8.313, 4.257, 15.667], [-0.051, 2.555, 15.761], [4.058, 5.066, 15.887], [7.841, 5.964, 15.073], [3.711, 6.944, 17.923], [8.2, 2.002, 14.373], [7.277, 10.025, 16.617], [9.837, 5.282, 19.833], [1.386, 4.989, 12.252], [4.128, 9.01, 19.79], [3.031, 3.989, 14.836], [10.382, 0.192, 14.749], [2.821, 0.242, 19.247], [0.013, 7.956, 17.971], [2.419, 0.08, 14.225], [6.875, 5.982, 13.496], [9.605, 0.029, 21.665]]}, "run_times": ["melt and quench of 2 cells with the learned potential PET-MAD, 64 runs (175 atoms): 2,319 to 5,600 s each on 4 vCPUs (AMD EPYC, Intel Xeon).", "r²SCAN relaxation, 127 runs (175 atoms): 278 to 2,631 s each on 16 vCPUs (AMD EPYC, Intel Xeon).", "HSE06 single point, 4 runs (175 atoms): 526 to 1,227 s each on 16 vCPUs (AMD EPYC, Intel Xeon)."]}